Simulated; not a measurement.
{"formula": "BiCdSe2Br", "space_group": "Pnma", "property": "band gap under pressure", "method": {"name": "r²SCAN+rVV10, from cells of slightly less and more volume with the shape and atoms relaxed, at 0 K", "program": "dft", "known_error": "In our tests of r²SCAN on nine mostly stiff crystals without moments, the gap's dE/d ln V was on average 1.0 eV from the measured one and its dE/dP 7 meV per GPa, though a soft crystal's error per GPa can be many times that."}, "notes": ["The slopes leave out spin–orbit coupling, which can change them.", "The remaining notes are on the crystal's structure and ground state.", "Without spin–orbit coupling, the gap in r²SCAN+rVV10 of a compound of Pb, Bi or Po can be far wider than the real one, as it is in PbTe and Bi₂Te₃.", "With spin–orbit coupling a gap in r²SCAN+rVV10 is usually too narrow, so it needn't be nearer the real one than the gap without."], "caution": "The crystal's structure or ground state is in some doubt; see the notes after the results.", "values": {"gap_slope_with_pressure_meV_per_GPa": 41.6, "gap_slope_with_log_volume_eV": -1.7, "least_direct_gap_slope_with_log_volume_eV": -1.7, "hydrostatic_bulk_modulus_GPa": 40.8}, "structure": {"cell": {"a": 10.003, "b": 4.123, "c": 13.123}, "sites": [["Bi", "4c", 0.1926, 0.25, 0.0279], ["Cd", "4c", 0.4945, 0.25, 0.7634], ["Se", "4c", 0.2511, 0.25, 0.6703], ["Se", "4c", 0.4446, 0.25, 0.3862], ["Br", "4c", 0.0743, 0.25, 0.3961]], "relaxed_in": "r²SCAN+rVV10", "starting_structure": "a measured one from the Crystallography Open Database"}, "ground_state": {"method": "r²SCAN+rVV10", "program": "dft", "energy_above_hull_meV_per_atom": 0, "band_gap_eV": 1.83, "band_gap_with_spin_orbit_eV": 1.35, "magnetic_order": "none"}, "notes_on_the_results": {"notes": ["With 2% less and more volume (steps of 0.02 in ln V), and the shape and atoms relaxed, the pressure changes by +0.88 and −0.76 GPa, which is a bulk modulus of 40.8 GPa. Each 1% of volume changes a by 0.32%, b by 0.23% and c by 0.45%.", "The r²SCAN+rVV10 gap changes by +34 meV when squeezed and by −34 meV when stretched, so dE/d ln V is −1.70 eV and dE/dP is 41.6 meV per GPa.", "The gap stays direct, so the least direct gap has nearly the same slope.", "The remaining notes are on the crystal's structure and ground state.", "The ground state's band edges weren't searched for again with spin–orbit coupling, so its gap with that may be too wide."]}, "run_times": {"this_property": ["r²SCAN+rVV10 relaxation in a fixed cell, 6 runs (20 atoms, 72 k-points): from 18 s (3 steps) to 84 s (6 steps) on 16 vCPUs, summing to 6.1 min.", "r²SCAN+rVV10 single point with band energies, 3 runs (20 atoms, 20 k-points, bands at 25 k-points): 13 to 21 s each on 16 vCPUs (Intel Xeon), summing to 48 s.", "Together these used 1.8 vCPU-hours."]}}